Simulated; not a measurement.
{"formula": "AcMnIO6", "space_group": "P312", "property": "magnetic ordering temperature, exchange couplings and magnons", "method": {"name": "r²SCAN fit to collinear orders' energies, with a classical Monte Carlo", "program": "The DFT code and UppASD 6.0.2", "known_error": "On insulators in our tests, it came within a quarter of the measured ordering temperature for 8 of 17, and was mostly too high."}, "notes": ["These values belong to the calculated collinear order, which may well not be the real one, and another order would have others.", "The couplings are from the energies of collinear orders, with the relaxed crystal held. 16 runs were made, in cells of up to 36 atoms. The k-meshes have 32 to 81 points.", "The model leaves out anisotropy, which can hold a collinear order against a small gain.", "The Curie–Weiss temperature is much rougher than an ordering temperature, and can have the wrong sign where couplings compete.", "A coupling's neighbours are the number of such pairs that an atom of its first site has, on average.", "With the same couplings, quantum spins S would have mean-field and Curie–Weiss temperatures (S + 1)/S times as large as these classical ones.", "For Cr, Mn, Fe and Ni, r²SCAN's couplings are about 1.2 to 2.2 times too strong (judging by Alaei et al., arXiv:2504.15764). Classical spins order too low, which partly hides that in the temperature.", "The values leave out spin–orbit coupling.", "The remaining notes are on the crystal's structure and ground state.", "r²SCAN can choose the wrong magnetic order, or give one to a crystal that really has none."], "caution": "Some of these results are doubtful; see the notes after them.", "structure": {"cell": {"a": 5.399, "c": 5.245}, "sites": [["Mn", "1a", 0, 0, 0], ["Ac", "1d", "1/3", "2/3", 0.5], ["I", "1e", "2/3", "1/3", 0], ["O", "6l", 0.3712, 0.0561, 0.7945]], "relaxed_in": "r²SCAN", "starting_structure": "a calculated one from the Alexandria database"}, "values": {"neel_temperature_K": null, "mean_field_temperature_K": null, "curie_weiss_temperature_K": -18, "model_keeps_the_order": false, "magnon_bandwidth_meV": null, "mean_spins_with_what_they_induce_μB": {"Mn": 5.0}, "chief_couplings": [{"pair": "Mn–Mn", "distance_Å": 5.25, "neighbours": 2, "spins": "opposed", "J_meV": -0.17}, {"pair": "Mn–Mn", "distance_Å": 5.4, "neighbours": 6, "spins": "67% opposed", "J_meV": -0.68}, {"pair": "Mn–Mn", "distance_Å": 7.53, "neighbours": 6, "spins": "33% opposed", "J_meV": -0.04}]}, "ground_state": {"method": "r²SCAN", "program": "dft", "energy_above_hull_meV_per_atom": 153, "magnetic_order": "antiferromagnetic"}, "notes_on_the_results": {"notes": ["They are fitted to E = −Σ J e·e over pairs of unit vectors, so a positive J favours parallel spins. There are 5 couplings, out to 9.4 Å, which take in those of longer bonds. Of the couplings, 2 are too small to tell from none, and taken as none. The fit misses the energies by 0.01 meV per spin, where those energies span 3.2 meV per spin.", "All of one atom's couplings add up to: Mn +1.62 meV. In such a sum each counts as positive where it favours this order. In the model, parallel spins lie 3.1 meV per spin above this order, with the structure held.", "Cooled in UppASD, the model ends in a spiral or canted state, 0.36 meV per spin below this order. That gain is 30.7% of the cooled state's energy. In that state the Mn–Mn pairs at 5.40 Å that are parallel in this order have a mean cosine of −0.50, and the Mn–Mn pairs at 5.40 Å that are opposed in this order have a mean cosine of −0.50.", "In a classical Monte Carlo (UppASD) the cooled state orders at 4.5 K, against 9.0 K in mean field. Since that state isn't the collinear order that was calculated, neither of its temperatures is given as a value.", "The remaining notes are on the crystal's structure and ground state.", "Without a U, the gap in r²SCAN of a compound with moments on an open d shell can be several times too narrow."]}, "run_times": {"this_property": ["r²SCAN single point, 14 runs (spin-polarised): from 34 s (18 atoms, 64 k-points) to 2.2 min (36 atoms, 32 k-points) on 16 vCPUs, summing to 17 min.", "r²SCAN single point, 2 runs (18 atoms, 75 k-points, spin-polarised): 49 to 88 s each on 4 vCPUs (Intel Xeon).", "UppASD, classical Heisenberg Monte Carlo temperature scan with the model's ground state (2 spins and 14 couplings per cell, supercells of some thousands of spins): 49 s on 16 vCPUs (AMD EPYC).", "Together these used 4.8 vCPU-hours."]}}